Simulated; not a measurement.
{"formula": "La3SbO7", "space_group": "Cmcm", "property": "elastic stiffness", "method": {"name": "r²SCAN, from the stresses under strains of about 1% with the atoms relaxed, at 0 K", "program": "dft", "known_error": "In our tests of r²SCAN on semiconductors and insulators without moments, the bulk modulus was typically 6% from the measured one (167 crystals), and the shear modulus 4%, mostly too high (57)."}, "notes": ["The constants are the independent ones, in Voigt's notation, with x along a and y in the plane of a and b.", "The first three moduli are a polycrystal's, as Hill's means of Reuss's and Voigt's bounds, and they give the sound speeds and the Debye temperature. The hydrostatic bulk modulus is a single crystal's, in the limit of zero pressure. The minimum conductivity is Cahill's estimate of what vibrations alone would carry in the same solid fully disordered, at high temperature, and isn't the crystal's.", "An elastically stable crystal can still have unstable vibrations.", "The values leave out spin–orbit coupling.", "The remaining notes are on the crystal's structure and ground state.", "A crystal with this formula and space group has been made, but this one began from another, predicted structure, and needn't have the same arrangement of atoms.", "The gap in r²SCAN is typically 20 to 30% too narrow, by our tests."], "caution": "The crystal's structure or ground state is in some doubt; see the notes after the results.", "structure": {"cell": {"a": 7.762, "b": 11.089, "c": 7.835}, "sites": [["La", "4a", 0, 0, 0], ["La", "8g", 0.2357, 0.2648, 0.25], ["Sb", "4b", 0, 0.5, 0], ["O", "4c", 0, 0.1335, 0.25], ["O", "4c", 0, 0.4447, 0.25], ["O", "4c", 0, 0.8717, 0.25], ["O", "16h", 0.1873, 0.3791, 0.5266]], "relaxed_in": "r²SCAN", "starting_structure": "a calculated one from the Alexandria database"}, "values": {"bulk_modulus_GPa": 146, "shear_modulus_GPa": 71.6, "young_modulus_GPa": 185, "poisson_ratio": 0.29, "elastically_stable": true, "elastic_constants_GPa": {"C11": 207, "C12": 97.9, "C13": 91.6, "C22": 240, "C23": 117, "C33": 263, "C44": 89.5, "C55": 68.0, "C66": 69.2}, "density_g_per_cm3": 6.41, "hydrostatic_bulk_modulus_GPa": 145, "bulk_modulus_bounds_GPa": [145, 147], "shear_modulus_bounds_GPa": [71.0, 72.3], "universal_anisotropy_index": 0.11, "bulk_over_shear_modulus": 2.04, "young_moduli_along_x_y_z_GPa": [158, 170, 194], "linear_compressibilities_along_x_y_z_per_TPa": [3.06, 2.02, 1.84], "longitudinal_sound_speed_km_per_s": 6.14, "transverse_sound_speed_km_per_s": 3.34, "mean_sound_speed_km_per_s": 3.73, "debye_temperature_K": 447, "minimum_lattice_thermal_conductivity_W_per_m_K": 1.2}, "ground_state": {"method": "r²SCAN", "program": "dft", "energy_above_hull_meV_per_atom": 5, "magnetic_order": "none"}, "notes_on_the_results": {"notes": ["The remaining notes are on the crystal's structure and ground state.", "The crystal lies 5 meV per atom above another structure of this formula, one from the Materials Project in space group Cmcm too but with its atoms arranged differently."]}, "run_times": {"this_property": ["r²SCAN relaxation in a fixed cell for the elastic constants, 7 runs (22 atoms, 60 k-points): from 13 s (3 steps) to 25 s (5 steps) on 16 vCPUs (AMD EPYC), summing to 2.3 min."]}}